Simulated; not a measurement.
{"formula": "C30H24CoN4O8", "space_group": "P-1", "property": "band gap", "method": {"name": "HSE06, without phonons or spin–orbit coupling", "program": "dft", "known_error": "In our tests on 44 magnetic insulators of 3d metals, HSE06 missed the measured gap, mostly an edge of absorption, by 0.7 eV on average, and was usually too wide."}, "notes": ["The least direct gap is taken within one spin.", "Excitations within a partly filled d shell can absorb light far below this gap.", "Coordinates of k are in the reciprocal axes of the conventional cell.", "The remaining notes are on the crystal's structure and ground state.", "r²SCAN+rVV10 can choose the wrong magnetic order, or give one to a crystal that really has none."], "caution": "The crystal's structure or ground state is in some doubt; see the notes after the results.", "values": {"band_gap_eV": 3.3, "gap_type": "between opposite spins", "valence_top_at": "zone-boundary point k = (−0.5, 0.5, 0.5)", "conduction_bottom_at": "zone-boundary point k = (0.5, 0, 0)", "least_direct_gap_eV": 3.31, "least_direct_gap_at": "zone-boundary point k = (0.5, 0, 0)"}, "structure": {"cell": {"a": 8.252, "b": 9.606, "c": 9.555, "alpha": 107.48, "beta": 103.76, "gamma": 109.13}, "sites": [["N", "2i", 0.007, 0.821, 0.8104], ["N", "2i", 0.186, 0.9249, 0.4713], ["H", "2i", 0.0677, 0.7364, 0.1685], ["H", "2i", 0.0671, 0.9221, 0.4034], ["H", "2i", 0.1649, 0.1508, 0.3629], ["H", "2i", 0.1765, 0.1652, 0.8556], ["H", "2i", 0.1812, 0.3705, 0.5842], ["H", "2i", 0.1812, 0.7743, 0.9639], ["H", "2i", 0.1886, 0.5541, 0.7577], ["H", "2i", 0.1755, 0.5301, 0.0579], ["H", "2i", 0.2803, 0.2312, 0.0412], ["H", "2i", 0.4119, 0.4898, 0.2351], ["H", "2i", 0.4482, 0.0857, 0.8563], ["H", "2i", 0.4613, 0.3476, 0.4774], ["Co", "1a", 0, 0, 0], ["C", "2i", 0.0012, 0.5664, 0.5644], ["C", "2i", 0.0906, 0.2211, 0.3414], ["C", "2i", 0.0984, 0.3457, 0.4656], ["C", "2i", 0.1026, 0.7374, 0.8403], ["C", "2i", 0.1041, 0.6123, 0.723], ["C", "2i", 0.1713, 0.7177, 0.2447], ["C", "2i", 0.2331, 0.6044, 0.1841], ["C", "2i", 0.25, 0.0219, 0.6282], ["C", "2i", 0.2463, 0.8123, 0.4078], ["C", "2i", 0.3671, 0.5812, 0.2836], ["C", "2i", 0.3823, 0.7918, 0.5101], ["C", "2i", 0.3942, 0.007, 0.7316], ["C", "2i", 0.4037, 0.1281, 0.2111], ["C", "2i", 0.4391, 0.6729, 0.4444], ["C", "2i", 0.4546, 0.8934, 0.6756], ["O", "2i", 0.1579, 0.1916, 0.9572], ["O", "2i", 0.1786, 0.1159, 0.674], ["O", "2i", 0.2399, 0.0197, 0.1555], ["O", "2i", 0.4595, 0.2504, 0.1826]], "relaxed_in": "r²SCAN+rVV10", "starting_structure": "a measured one from the Crystallography Open Database"}, "ground_state": {"method": "r²SCAN+rVV10", "program": "dft", "energy_above_hull_meV_per_atom": 169, "band_gap_eV": 1.52, "magnetic_order": "ferromagnetic", "kind_of_order_is_decided_in_this_method": false}, "notes_on_the_results": {"notes": ["The valence top is in the minority spin, and the conduction bottom in the other.", "The remaining notes are on the crystal's structure and ground state.", "Its volume ends 5% smaller than in the measured structure from which it began. The calculation leaves out thermal and zero-point expansion.", "The magnetic order is undecided, since the lowest states are too close to rank with confidence. The spins lie 8.3 Å or more apart and hardly couple, so they would be paramagnetic at all but the lowest temperatures.", "The gap depends on the order: in r²SCAN+rVV10 and on the same k-points, another state, with opposed spins and no net moment, has a gap that is 0.06 eV wider."]}, "run_times": {"this_property": ["HSE06 single point with band energies (67 atoms, 18 k-points, bands at 6 k-points, spin-polarised): 2.1 min on 32 vCPUs (AMD EPYC)."]}}